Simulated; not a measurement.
{"formula": "Sr7Zr(BO3)6", "space_group": "R-3", "property": "point defect", "of": {"defect": "Dy on Sr's site", "site": ["Sr", "3a", 0, 0, 0]}, "method": {"name": "HSE06 supercell at one k-point, with the atoms held where r²SCAN left them after a search in PBEsol, and corrected for its size, with the 4f electrons of Dy held in the core, as many as Dy³⁺ has", "program": "VASP 6.6.1, with our DFT code for the band gap and the permittivities, and pydefect 0.10.1 for the correction", "known_error": "This sort of defect wasn't checked systematically, but donors' levels deeper than 0.1 eV were 0.3 eV from measured ones on average, and anion vacancies' 0.5 eV; any level at which the 4f shell of Dy gains or loses an electron is missing, and so is any charge that needs one."}, "notes": ["The 4f electrons of Dy are held in the core, so any band edge, level or trapping that they would bring is left out.", "Only the nearest neighbours are listed, so longer bonds may be left out.", "The remaining notes are on the crystal's structure and ground state.", "The gap in r²SCAN is typically 20 to 30% too narrow, by our tests."], "caution": "Some of these results are doubtful; see the notes after them.", "structure": {"cell": {"a": 12.511, "c": 9.448}, "sites": [["Sr", "3a", 0, 0, 0], ["Sr", "18f", 0.0415, 0.4618, 0.3177], ["Zr", "3b", 0, 0, 0.5], ["B", "18f", 0.055, 0.1997, 0.2426], ["O", "18f", 0.0093, 0.7441, 0.7973], ["O", "18f", 0.0423, 0.1575, 0.3837], ["O", "18f", 0.0501, 0.8678, 0.1564]], "relaxed_in": "r²SCAN", "starting_structure": "a calculated one from the Materials Cloud three-dimensional crystals database, as copied in the data set Massive Atomic Diversity"}, "values": {"host_band_gap_eV": 5.86, "stable_charges": [1, 0], "further_charges_may_be_stable": true, "transition_levels": [{"charges": "+1/0", "above_valence_band_eV": 5.16, "below_conduction_band_eV": 0.7}]}, "ground_state": {"method": "r²SCAN", "program": "our DFT code", "energy_above_hull_meV_per_atom": 0, "magnetic_order": "none"}, "notes_on_the_results": {"notes": ["Charges from +1 to −1 were calculated, in a supercell of 64 atoms whose images lie 9.6 Å apart. There, at one mean-value k-point, away from Γ, VASP relaxed ten defect structures with PBEsol, and then, with r²SCAN, the best at each charge that the defect held. A relaxation stops, often at its first step in the second functional, once it is predicted to gain under 4 meV more in the first or 8 meV in the second, and that gain is counted. One that runs out of steps may have up to 50 meV left. The size correction (after Kumagai and Oba) uses a static permittivity of 10.5 to 11.0 by axis. Of two sites it is on the one that is lowest at a charge of +1, by 0.46 eV in PBEsol. Its other charges were started only there, and on another site its levels may differ.", "VASP then ran HSE06 on two of the defect's structures and on the perfect cell, with the atoms held. Those are the states that were stable in r²SCAN or might become so, and the hybrid hasn't tested any other charge. The valence-band top is the perfect cell's highest level, moved by r²SCAN's step from its k-point to the true top, and the gap of 5.9 eV is HSE06's by our DFT code.", "As the Fermi level rises through the gap, the defect's charge goes from +1 to 0. (+1/0) lies 5.16 eV above the valence-band top and 0.70 eV below the conduction-band bottom. No negative state was found to be stable in the gap (but no starting structure put a second electron into the first one's distortion).", "Counting from the valence-band top, the study from r²SCAN's energies, in the same gap, has (+1/0) at 4.43 eV. That study's energy at a charge of 0 isn't plain r²SCAN's, whose self-interaction tends to spread a carrier. The trapped electron's energy is taken from its orbital, as calculated in the same structure without that carrier.", "At a charge of +1, it has 6 O at 2.30 Å, where Sr had 6 O at 2.52 Å. At a charge of 0, with one unpaired electron and 94% of the atoms' spin on one Zr, it has 6 O at 2.28 to 2.31 Å, where Sr had 6 O at 2.52 Å.", "With self-interaction taken out, the study in r²SCAN traps an electron 1.43 eV from the conduction-band bottom, at a charge of 0. Methods can differ by half an eV or more on such a carrier, even on one structure.", "HSE06 often makes so wide a gap too narrow, by a few tenths of an eV or, in the widest, by over 2 eV, so levels may lie further from one edge or both than is given, and one just inside the true gap may be missed."]}, "run_times": {"this_property": ["Our DFT code, r²SCAN single point (32 atoms, 3×3×3 k-mesh): 14 s on 4 vCPUs (AMD EPYC).", "Our DFT code, HSE06 single point with band energies (32 atoms, 3×3×3 k-mesh, bands at 1 k-point): 97 s on 16 vCPUs (AMD EPYC).", "Our DFT code, r²SCAN single point with band energies (32 atoms, 54 k-points, bands at 4 k-points): 9 s on 16 vCPUs (AMD EPYC).", "Our DFT code, r²SCAN DFPT Γ-point phonons, permittivity and Born charges with their ground state (32 atoms, 3×3×3 k-mesh, further k-points of its own for the field's response): 60 s on 16 vCPUs (AMD EPYC).", "pydefect, finite-size charge corrections, 14 runs: 2 to 3 s each on 4 vCPUs, summing to 30 s.", "Its runs, timed or not, include those on the perfect crystal, and the semilocal search for the defect's structures."]}}